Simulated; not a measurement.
{"series": "Ions by the loss of AsH3 from BClₙ(AsH3), in the gas", "what_changes": "the number of Cl ligands, n", "about": "These values are gathered from the members' own records, and the series may have further members that aren't given here. A pair of members is compared in the methods that have both. The methods disagree on it if two put it in opposite orders, each by more than any stated margin, and it's otherwise too close to tell if one is within that margin. Signs are counted likewise. A percentage is null where the mean size is within the margin. Agreement between methods doesn't show that they're right.", "quantities": [{"quantity": "the threshold at 0 K of dissociative ionisation, in eV", "methods_and_checks": ["A threshold is the least energy that an electron has to bring for the parts at rest, with no barrier or resonance calculated, and a negative one means that the step gives out energy. Single points in PySCF, in a triple-zeta basis with diffuse functions (quadruple zeta for CCSD(T)), on ωB97X-D3(BJ) structures, with a shared spin–orbit shift and, unless the value is vertical, zero-point energy. A member may never have been made. Each ion has the lowest form that any start reached. Other isomers weren't searched for, and may lie lower. The check that follows covers only the members that are marked as within it. On 16 measured thresholds of dissociative ionisation (of halomethanes, three hydrides and three carbonyls), ωB97M-V is off by a mean of 0.25 eV (2.1%), which passes the limit of 3% that was set beforehand, as do its trends."], "members": [{"member": "e⁻ + B(AsH3) → B⁺ + AsH3 + 2 e⁻", "ωB97M-V": 8.43, "PBE0-D3(BJ)": 9.11, "r²SCAN-D4": 9.24, "B2GP-PLYP-D3(BJ)": 8.68, "CCSD(T)": 8.41}, {"member": "e⁻ + BCl(AsH3) → BCl⁺ + AsH3 + 2 e⁻", "note": "BCl(AsH3) has its AsH3 only loosely held, 3.1 Å from B at the nearest, with no true bond.", "ωB97M-V": 9.96, "PBE0-D3(BJ)": 9.8, "r²SCAN-D4": 9.62, "B2GP-PLYP-D3(BJ)": 9.79, "CCSD(T)": 10.0}, {"member": "e⁻ + BCl2(AsH3) → BCl2⁺ + AsH3 + 2 e⁻", "ωB97M-V": 7.58, "PBE0-D3(BJ)": 8.01, "r²SCAN-D4": 7.94, "B2GP-PLYP-D3(BJ)": 7.73, "CCSD(T)": 7.71}, {"member": "e⁻ + BCl3(AsH3) → BCl3⁺ + AsH3 + 2 e⁻", "ωB97M-V": 11.33, "PBE0-D3(BJ)": 11.29, "r²SCAN-D4": 11.07, "B2GP-PLYP-D3(BJ)": 11.4, "CCSD(T)": 11.47}], "agreement": {"margin": 0.05, "all methods": {"on_each_member's_sign": {"agree": 4, "disagree": 0}, "on_each_pair's_order": {"agree": 6, "disagree": 0}}, "PBE0-D3(BJ) against ωB97M-V": {"on_each_member's_sign": {"agree": 4, "disagree": 0}, "on_each_pair's_order": {"agree": 6, "disagree": 0}, "mean_difference": 0.227, "mean_absolute_difference_as_percent_of_the_mean_size": 3.5, "mean_absolute_difference_in_changes_between_members_as_percent_of_their_mean_size": 23.4}, "r²SCAN-D4 against ωB97M-V": {"on_each_member's_sign": {"agree": 4, "disagree": 0}, "on_each_pair's_order": {"agree": 6, "disagree": 0}, "mean_difference": 0.142, "mean_absolute_difference_as_percent_of_the_mean_size": 4.7, "mean_absolute_difference_in_changes_between_members_as_percent_of_their_mean_size": 31.8}, "B2GP-PLYP-D3(BJ) against ωB97M-V": {"on_each_member's_sign": {"agree": 4, "disagree": 0}, "on_each_pair's_order": {"agree": 6, "disagree": 0}, "mean_difference": 0.075, "mean_absolute_difference_as_percent_of_the_mean_size": 1.7, "mean_absolute_difference_in_changes_between_members_as_percent_of_their_mean_size": 10.5}, "CCSD(T) against ωB97M-V": {"on_each_member's_sign": {"agree": 4, "disagree": 0}, "on_each_pair's_order": {"agree": 6, "disagree": 0}, "mean_difference": 0.0725, "mean_absolute_difference_as_percent_of_the_mean_size": 0.9, "mean_absolute_difference_in_changes_between_members_as_percent_of_their_mean_size": 4.5}}}, {"quantity": "the threshold at 0 K of dissociative attachment, with the electron on what remains, in eV", "methods_and_checks": ["A threshold is the least energy that an electron has to bring for the parts at rest, with no barrier or resonance calculated, and a negative one means that the step gives out energy. Single points in PySCF, in a triple-zeta basis with diffuse functions (quadruple zeta for CCSD(T)), on ωB97X-D3(BJ) structures, with a shared spin–orbit shift and, unless the value is vertical, zero-point energy. A member may never have been made. Each ion has the lowest form that any start reached. Other isomers weren't searched for, and may lie lower. Thresholds of attachment aren't checked against measurements."], "members": [{"member": "e⁻ + B(AsH3) → B⁻ + AsH3", "ωB97M-V": -0.14, "PBE0-D3(BJ)": 0.0, "r²SCAN-D4": -0.09, "B2GP-PLYP-D3(BJ)": -0.01, "CCSD(T)": -0.07}, {"member": "e⁻ + BCl(AsH3) → BCl⁻ + AsH3", "note": "BCl(AsH3) has its AsH3 only loosely held, 3.1 Å from B at the nearest, with no true bond.", "ωB97M-V": 0.15, "PBE0-D3(BJ)": -0.03, "r²SCAN-D4": -0.12, "B2GP-PLYP-D3(BJ)": 0.11, "CCSD(T)": 0.13}, {"member": "e⁻ + BCl2(AsH3) → BCl2⁻ + AsH3", "ωB97M-V": -1.05, "PBE0-D3(BJ)": -0.6, "r²SCAN-D4": -0.63, "B2GP-PLYP-D3(BJ)": -0.8, "CCSD(T)": -1.07}, {"member": "e⁻ + BCl3(AsH3) → BCl3⁻ + AsH3", "ωB97M-V": -0.49, "PBE0-D3(BJ)": -0.53, "r²SCAN-D4": -0.72, "B2GP-PLYP-D3(BJ)": -0.46, "CCSD(T)": -0.57}], "agreement": {"margin": 0.05, "all methods": {"on_each_member's_sign": {"agree": 2, "disagree": 1, "too_close_to_tell": 1}, "on_each_pair's_order": {"agree": 4, "disagree": 1, "too_close_to_tell": 1}}, "PBE0-D3(BJ) against ωB97M-V": {"on_each_member's_sign": {"agree": 2, "disagree": 0, "too_close_to_tell": 2}, "on_each_pair's_order": {"agree": 5, "disagree": 0, "too_close_to_tell": 1}, "mean_difference": 0.0925, "mean_absolute_difference_as_percent_of_the_mean_size": 44.3, "mean_absolute_difference_in_changes_between_members_as_percent_of_their_mean_size": 52.4}, "r²SCAN-D4 against ωB97M-V": {"on_each_member's_sign": {"agree": 3, "disagree": 1}, "on_each_pair's_order": {"agree": 4, "disagree": 1, "too_close_to_tell": 1}, "mean_difference": -0.0075, "mean_absolute_difference_as_percent_of_the_mean_size": 53.0, "mean_absolute_difference_in_changes_between_members_as_percent_of_their_mean_size": 59.5}, "B2GP-PLYP-D3(BJ) against ωB97M-V": {"on_each_member's_sign": {"agree": 3, "disagree": 0, "too_close_to_tell": 1}, "on_each_pair's_order": {"agree": 6, "disagree": 0}, "mean_difference": 0.0925, "mean_absolute_difference_as_percent_of_the_mean_size": 24.6, "mean_absolute_difference_in_changes_between_members_as_percent_of_their_mean_size": 24.6}, "CCSD(T) against ωB97M-V": {"on_each_member's_sign": {"agree": 4, "disagree": 0}, "on_each_pair's_order": {"agree": 6, "disagree": 0}, "mean_difference": -0.0125, "mean_absolute_difference_as_percent_of_the_mean_size": 10.4, "mean_absolute_difference_in_changes_between_members_as_percent_of_their_mean_size": 11.4}}}]}